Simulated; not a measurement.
{"formula": "Sr2CePaO6", "space_group": "P2_1/c", "property": "band gap", "method": {"name": "HSE06, without phonons or spin–orbit coupling", "program": "dft", "known_error": "We have no test on such magnets, and in our tests on 44 magnetic insulators of 3d metals HSE06 missed the measured gap by 0.7 eV on average."}, "notes": ["Spin–orbit coupling, which is left out, splits a partly filled f shell, and may change this gap markedly.", "Coordinates of k are in the reciprocal axes of the conventional cell.", "The remaining notes are on the crystal's structure and ground state.", "Few compounds of Pa have been made, so a missing competing phase is likelier than usual.", "r²SCAN leaves the 4f electron of trivalent Ce at the Fermi level, which can make an insulator a metal. A partly filled 4f shell has several states in r²SCAN, and a calculation can end in one that is up to 0.1 eV per atom above the lowest.", "r²SCAN can choose the wrong magnetic order, or give one to a crystal that really has none."], "caution": "The crystal's structure or ground state is in some doubt; see the notes after the results.", "structure": {"cell": {"a": 6.049, "b": 6.233, "c": 10.566, "beta": 124.81}, "sites": [["Sr", "4e", 0.2334, 0.048, 0.7474], ["Ce", "2a", 0, 0, 0], ["Pa", "2d", 0.5, 0, 0.5], ["O", "4e", 0.1526, 0.1881, 0.4436], ["O", "4e", 0.2456, 0.7126, 0.4326], ["O", "4e", 0.3772, 0.0529, 0.2625]], "relaxed_in": "r²SCAN", "starting_structure": "a calculated one from the Alexandria database"}, "values": {"band_gap_eV": 2.97, "gap_type": "direct", "valence_top_at": "zone-boundary point k = (0.5, 0, 0)", "conduction_bottom_at": "zone-boundary point k = (0.5, 0, 0)", "least_direct_gap_eV": 2.97, "band_gap_with_spin_orbit_eV": null}, "ground_state": {"method": "r²SCAN", "program": "dft", "energy_above_hull_meV_per_atom": 0, "band_gap_eV": 0.33, "band_gap_with_spin_orbit_eV": 0.27, "magnetic_order": "ferromagnetic", "kind_of_order_is_decided_in_this_method": false}, "notes_on_the_results": {"notes": ["Both edges belong to the majority spin.", "The valence bands are as high at Γ, to within 0.01 eV.", "HSE06 with spin–orbit coupling isn't set up here for magnets. The change that the coupling makes in r²SCAN would leave a gap of 2.91 eV, but what it does to this partly filled shell there needn't hold in HSE06.", "The remaining notes are on the crystal's structure and ground state.", "The magnetic order is undecided, since the lowest states are too close to rank with confidence."]}, "run_times": {"this_property": ["HSE06 single point with band energies (20 atoms, 24 k-points, bands at 4 k-points, spin-polarised): 9.8 min on 16 vCPUs (Intel Xeon)."]}}